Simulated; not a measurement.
{"material": "amorphous Nb₂O₅", "defect": "Ag in place of Nb", "method": "These results are calculated by density functional theory, in the hybrid HSE06 unless a key names another functional. The film is modelled by 6 periodic cells, with no surface, which were chosen from 8 for a low energy and a wide gap. First the learned potential PET-MAD-S 1.6 quenched them from the melt at about 60 K/ps, with springs to keep hot anions from pairing. r²SCAN then aged each by keeping whichever of over 100 local disturbances lowered it, and r²SCAN+rVV10 relaxed it to zero stress. Plain r²SCAN then relaxed its atoms once more. Each site is a random Nb atom of a cell. The film only relaxes about the defect, and isn't melted or annealed with it, so an impurity that was there during growth may be bonded otherwise. Our plane-wave PAW DFT code relaxed each charge at fixed volume and spin, first in r²SCAN (500 eV) from distorted starts and from the neighbouring charges' structures, and then in HSE06 (450 eV) from the best of those, at Γ. Spin–orbit coupling and zero-point motion are left out. Charged cells have Kumagai and Oba's correction, and vertical levels that of Gake et al., both in our own code, with the film's dielectric constants from perturbation theory in r²SCAN, at Γ in one to three of its cells.", "known_error": "In our tests, mostly on vacancies, H and main-group guests in oxides and nitrides, a site's thermodynamic level in HSE06 moved by 0.05 eV in VASP at the same structures (root mean square), by 0.2 in a cell four times as large, and by 0.2 with 60% more starts, which moved a mean of six sites by 0.1. Most hardly moved, and a few by 1 eV or more. Those starts moved HSE06's vertical levels by 0.4 eV, and formation energies in both HSE06 and r²SCAN by 0.2, apart from two sites in Si₃N₄. Where we compared them, HSE06's gaps of such cells lay from about 1.5 eV under measured ones (SiO₂ and AlN) to about 1 over (Nb₂O₅), so whether a level near an edge is in a real film's gap isn't settled.", "check_against_measurements": "In HSE06, eleven vertical levels in amorphous oxides were 0.9 eV from measured absorption, photoemission and detrapping energies (root mean square), which misses our bar of 0.6, though an absorption also has the attraction that these leave out. The error in a change was 1.2 eV, against 2.1 for predicting none. HSE06's thermodynamic levels in two silicate glasses failed against redox potentials in melts: under 80% of pairs were in order, and changes were worse than predicting none. A melt compensates each charge and these cells don't, and the errors follow the defect's charge, by about 1 eV for each unit.", "warnings": ["Some of these results are doubtful; see the notes after them."], "definitions": "A level is the Fermi level at which two relaxed charges are equal in energy, whatever barrier lies between them. A vertical level keeps the atoms of its first charge, and has no attraction between electron and hole. Each method's edges are its own highest filled and lowest empty levels of the same cell with nothing added. They can be tail states, and they and the film's own traps can lie on the miscoordinated atoms that a fast quench leaves. U is the level at which a charge gains an electron less that at which it loses one. It is given only at sites where every carrier is on or beside the defect, and the spin on the Ag changes in both steps with no bond between anions made or broken, so its mean needn't be the difference of the mean levels. A carrier counts as spread if under about half of it lies in a sphere of 15 atoms' volume. So small a cell can't hold a shallow, hydrogen-like state. A state with no unpaired electron is spin-restricted. Each method has its own state of each charge, which is the lowest that it found, except that one with a spread carrier has to be 0.7 eV lower to count, and one with a carrier trapped elsewhere 0.5 eV. Charges that weren't tried can be lower, as the film itself can trap further carriers. A bond is any contact within 0.45 Å of the covalent radii's sum that no third atom bridges at over 80°. Formation energies have the Fermi level at the method's own valence edge, and exchange atoms with fcc Ag and bcc Nb. They leave out what the glass itself gained, where undoing the defect shows a gain. If the Ag held all the change, its formal valence would be the charge plus 5. An atom's spin or share is that in its Voronoi cell.", "charges_tried": ["0", "−1", "−2", "−3", "−4"], "site": "2 of 6", "place_angstrom": [0.37, 0.76, 4.22], "bonds_of_the_Nb_that_was_there_in_r2scan": "O at 1.85, O at 1.90, O at 1.92, O at 1.96, O at 2.03 Å", "the_host_cells_atoms_by_number_of_bonds_in_r2scan": {"Nb": {"4": 1, "5": 5, "6": 20, "7": 4}, "O": {"2": 50, "3": 23, "4": 2}}, "structure_before_relaxing_made_from_the_r2scan_host": {"lattice_angstrom": [[11.391, -0.51, 0.042], [-0.488, 11.584, 0.526], [0.043, 0.534, 10.915]], "positions_angstrom": {"Nb1": [5.26, 10.96, 2.83], "Nb2": [8.76, 9.0, 11.28], "Nb3": [1.95, 8.01, 8.81], "Nb4": [6.69, 5.4, 1.23], "Nb5": [4.83, 7.76, 6.17], "Nb6": [-0.12, 10.13, 8.88], "Nb7": [10.24, 8.6, 3.94], "Nb8": [6.65, 6.08, 8.39], "Nb9": [3.52, 9.68, 0.13], "Nb10": [10.43, 5.07, 1.25], "Nb11": [1.67, 3.04, 1.54], "Nb12": [6.79, 10.19, 5.58], "Nb13": [8.67, 8.37, 7.57], "Nb14": [6.38, 10.34, 8.86], "Nb15": [2.92, 10.44, 4.98], "Nb16": [6.58, 2.56, 7.84], "Nb17": [9.64, 4.57, 8.52], "Nb18": [7.45, 6.84, 4.54], "Nb19": [3.63, 2.32, 9.85], "Nb20": [2.87, 5.06, 4.37], "Nb21": [8.82, 2.01, 4.93], "Nb22": [0.56, 8.46, 0.79], "Nb23": [5.5, 2.83, 3.35], "Nb24": [8.36, 11.47, 2.32], "Nb25": [11.1, 1.34, 9.71], "Nb26": [10.67, 5.27, 5.07], "Nb27": [3.59, 5.12, 7.64], "Nb28": [3.33, 1.75, 6.16], "Nb29": [3.07, 6.44, 1.17], "O30": [2.12, 3.67, 3.23], "O31": [10.57, 5.36, 3.07], "O32": [6.5, 6.59, 6.31], "O33": [5.41, 2.52, 9.53], "O34": [3.23, 4.17, 9.18], "O35": [8.13, 2.49, 6.68], "O36": [4.93, 9.71, 1.4], "O37": [3.04, 1.72, 8.12], "O38": [1.25, 2.47, 10.36], "O39": [4.11, 1.92, 4.41], "O40": [6.8, 0.62, 8.24], "O41": [-0.38, 12.03, 8.93], "O42": [7.72, 4.2, 8.6], "O43": [3.11, 11.46, 6.59], "O44": [9.39, 8.85, 9.34], "O45": [6.4, 5.88, 10.19], "O46": [10.06, 7.05, 0.84], "O47": [3.05, 3.86, 6.32], "O48": [1.02, 10.76, 4.89], "O49": [2.6, 4.69, 0.88], "O50": [3.16, 7.76, 10.23], "O51": [10.87, 7.31, 5.12], "O52": [7.07, 10.4, 3.59], "O53": [5.46, 1.19, 2.3], "O54": [9.95, 3.49, 4.77], "O55": [3.2, 8.7, 5.53], "O56": [7.1, 2.83, 4.18], "O57": [0.13, 9.07, 2.55], "O58": [0.27, 8.11, 9.55], "O59": [9.91, 10.48, 4.14], "O60": [1.52, 9.55, 7.83], "O61": [5.31, 2.24, 6.65], "O62": [1.63, 9.46, -0.65], "O63": [8.53, 4.79, 1.21], "O64": [10.33, 0.9, 5.34], "O65": [8.23, 8.64, 5.63], "O66": [2.51, 8.48, 1.42], "O67": [8.92, 9.64, 1.8], "O68": [7.43, 10.2, 10.33], "O69": [8.78, 7.67, 3.35], "O70": [0.76, 1.55, 2.6], "O71": [7.28, 0.09, 0.97], "O72": [0.87, 6.56, 0.96], "O73": [1.09, 5.4, 5.1], "O74": [6.99, 8.11, 8.61], "O75": [4.61, 4.4, 3.96], "O76": [5.0, 10.75, 4.81], "O77": [10.25, 2.72, 8.81], "O78": [8.63, 6.44, 7.97], "O79": [8.7, 5.75, 5.27], "O80": [7.81, 10.2, 7.48], "O81": [2.1, 6.42, 7.87], "O82": [5.89, 3.76, 1.67], "O83": [7.66, 0.34, 5.22], "O84": [1.57, 1.62, 5.44], "O85": [11.38, 3.4, 1.16], "O86": [4.6, 9.93, 9.5], "O87": [5.85, 8.23, 4.63], "O88": [6.75, 5.88, 3.15], "O89": [10.29, 5.29, 10.01], "O90": [3.28, 10.69, 3.16], "O91": [3.26, 12.01, 11.03], "O92": [10.66, 4.99, 7.04], "O93": [3.22, 2.21, 0.83], "O94": [5.49, 4.56, 7.73], "O95": [4.72, 6.9, 8.0], "O96": [9.01, 1.27, 3.03], "O97": [2.77, 6.39, 3.11], "O98": [7.49, 7.8, 11.74], "O99": [4.89, 6.36, 1.27], "O100": [3.78, 6.2, 5.74], "O101": [10.0, 0.47, 0.26], "O102": [10.79, 9.83, 10.94], "O103": [10.41, 9.2, 7.25], "O104": [5.49, 9.49, 6.96], "Ag105": [0.37, 0.76, 4.22]}}, "gap_in_hse06_ev": 4.24, "gap_in_r2scan_ev": 3.14, "levels": [{"charges": "0/−1", "above_valence_edge_in_hse06_ev": 1.64, "below_conduction_edge_in_hse06_ev": 2.6, "above_valence_edge_in_r2scan_ev": 1.05}, {"charges": "−1/−2", "above_valence_edge_in_hse06_ev": 1.84, "below_conduction_edge_in_hse06_ev": 2.4, "above_valence_edge_in_r2scan_ev": 0.8}, {"charges": "−2/−3", "above_valence_edge_in_hse06_ev": 1.84, "below_conduction_edge_in_hse06_ev": 2.4, "above_valence_edge_in_r2scan_ev": 1.41}, {"charges": "−3/−4", "above_valence_edge_in_hse06_ev": 2.39, "below_conduction_edge_in_hse06_ev": 1.85, "above_valence_edge_in_r2scan_ev": 1.82}, {"charges": "−1/−3", "above_valence_edge_in_hse06_ev": 1.84, "below_conduction_edge_in_hse06_ev": 2.4, "above_valence_edge_in_r2scan_ev": 1.11}], "vertical_levels": [{"from_charge": "0", "to_charge": "−1", "above_valence_edge_in_hse06_ev": 2.83, "below_conduction_edge_in_hse06_ev": 1.41}, {"from_charge": "−1", "to_charge": "0", "above_valence_edge_in_hse06_ev": 0.53, "below_conduction_edge_in_hse06_ev": 3.71}, {"from_charge": "−1", "to_charge": "−2", "above_valence_edge_in_hse06_ev": 3.33, "below_conduction_edge_in_hse06_ev": 0.91}, {"from_charge": "−2", "to_charge": "−3", "above_valence_edge_in_hse06_ev": 3.1, "below_conduction_edge_in_hse06_ev": 1.14}, {"from_charge": "−3", "to_charge": "−2", "above_valence_edge_in_hse06_ev": 0.8, "below_conduction_edge_in_hse06_ev": 3.45}, {"from_charge": "−3", "to_charge": "−4", "above_valence_edge_in_hse06_ev": 3.56, "below_conduction_edge_in_hse06_ev": 0.68}, {"from_charge": "−4", "to_charge": "−3", "above_valence_edge_in_hse06_ev": 1.07, "below_conduction_edge_in_hse06_ev": 3.17}], "u_by_charge_in_hse06_ev": {"−3": 0.55}, "gained_by_the_glass_itself_in_hse06_ev": 0.86, "gained_by_the_glass_itself_in_r2scan_ev": 0.67, "states_in_hse06": [{"charge": "0", "unpaired_electrons": 0, "carriers": "on or beside the defect", "lowest_of_the_charges_tried_at_fermi_levels": "below 1.64 eV", "formation_energy_in_r2scan_ev": 11.2, "bonds_of_the_added_Ag": "O at 1.93, O at 1.95, O at 1.98, O at 2.02 Å", "new_bonds_between_anions": ["O64–O96 at 1.40 Å"], "unpaired_electrons_tried_in_either_method": [0, 2, 4], "starts": {"HSE06": 2, "r²SCAN": 52}, "largest_force_ev_per_angstrom": 0.02, "relaxed_positions_of_atoms_that_moved_over_0.15_angstrom": {"Nb1": [6.02, 11.28, 2.74], "Nb3": [2.12, 7.97, 8.77], "Nb4": [6.69, 5.5, 1.35], "Nb6": [-0.47, 9.92, 8.67], "Nb7": [10.7, 8.72, 3.86], "Nb8": [6.54, 5.92, 8.49], "Nb9": [3.59, 9.8, 0.3], "Nb11": [1.47, 3.02, 1.63], "Nb12": [6.91, 10.5, 5.52], "Nb13": [8.16, 8.29, 7.54], "Nb14": [6.51, 10.36, 9.12], "Nb15": [2.32, 9.88, 6.06], "Nb16": [6.43, 2.51, 7.96], "Nb18": [7.6, 7.18, 4.5], "Nb19": [3.41, 2.27, 9.8], "Nb21": [8.65, 2.27, 5.03], "Nb22": [0.72, 8.45, 0.54], "Nb23": [5.4, 2.68, 3.27], "Nb24": [9.46, 11.72, 2.14], "Nb25": [11.03, 1.32, 9.1], "Nb26": [10.73, 5.41, 5.17], "O30": [1.94, 3.47, 3.3], "O32": [6.72, 7.03, 6.61], "O33": [5.23, 2.45, 9.55], "O35": [7.97, 2.47, 6.71], "O36": [4.97, 10.19, 1.63], "O37": [3.09, 1.58, 8.01], "O38": [1.24, 2.26, 9.66], "O40": [6.81, 0.65, 8.39], "O41": [-0.72, 11.83, 8.5], "O43": [3.17, 11.41, 6.43], "O44": [9.15, 8.76, 9.39], "O48": [0.75, 10.35, 4.98], "O50": [3.12, 7.41, 10.2], "O51": [11.24, 7.31, 4.94], "O52": [7.11, 10.0, 3.65], "O53": [5.43, 1.31, 2.0], "O54": [9.68, 3.79, 5.05], "O55": [3.29, 8.69, 7.42], "O56": [7.08, 2.71, 4.09], "O57": [0.33, 9.18, 2.32], "O59": [10.01, 10.62, 3.9], "O60": [1.12, 9.57, 7.61], "O62": [1.97, 9.24, -0.79], "O64": [10.63, 1.7, 4.2], "O65": [8.04, 8.87, 5.63], "O66": [2.66, 8.49, 1.39], "O67": [9.25, 9.93, 1.68], "O68": [7.53, 10.42, 10.58], "O69": [9.07, 7.97, 3.45], "O70": [0.32, 1.41, 1.73], "O71": [8.06, 0.55, 1.56], "O73": [1.02, 5.23, 5.09], "O74": [6.72, 8.31, 8.81], "O75": [4.45, 4.33, 3.74], "O76": [5.59, 11.56, 4.61], "O77": [10.26, 2.83, 8.36], "O78": [8.46, 6.42, 8.27], "O79": [8.78, 6.18, 5.4], "O80": [7.73, 10.26, 7.62], "O82": [5.99, 3.88, 1.76], "O83": [8.55, 0.34, 5.23], "O84": [1.51, 1.5, 5.66], "O86": [4.74, 9.99, 9.78], "O87": [5.69, 7.78, 4.57], "O88": [7.06, 5.99, 3.17], "O90": [3.37, 8.85, 5.01], "O91": [3.0, 12.01, 11.09], "O92": [10.64, 5.32, 7.1], "O93": [2.87, 2.19, 0.68], "O95": [4.73, 6.7, 7.96], "O96": [9.64, 1.57, 3.2], "O98": [7.57, 7.98, 11.82], "O101": [10.02, 0.56, -0.27], "O102": [10.92, 9.8, 10.7], "O103": [10.03, 8.73, 7.21], "O104": [5.55, 9.61, 6.59], "Ag105": [0.28, 0.55, 4.48]}}, {"charge": "−1", "unpaired_electrons": 1, "carriers": "on or beside the defect", "lowest_of_the_charges_tried_at_fermi_levels": "above 1.64 eV and below 1.84 eV", "formation_energy_in_r2scan_ev": 12.25, "correction_included_in_hse06_ev": 0.01, "bonds_of_the_added_Ag": "O at 2.02, O at 2.04, O at 2.13, O at 2.19 Å", "new_bonds_between_anions": ["O64–O96 at 1.43 Å"], "atoms_with_most_spin": [{"atom": "Ag105", "spin": 0.51}, {"atom": "O59", "spin": 0.12, "from_the_added_atom_angstrom": 2.0, "bonds": "Nb at 1.94, Ag at 2.04, Nb at 2.08 Å"}, {"atom": "O64", "spin": 0.11, "from_the_added_atom_angstrom": 2.1, "bonds": "O at 1.43, Nb at 2.04, Ag at 2.13 Å"}], "other_minima": [{"uncorrected_energy_over_this_in_hse06_ev": 0.82, "unpaired_electrons": 1}, {"uncorrected_energy_over_this_in_hse06_ev": 1.04, "unpaired_electrons": 1}], "unpaired_electrons_tried_in_either_method": [1, 3], "starts": {"HSE06": 4, "r²SCAN": 42}, "largest_force_ev_per_angstrom": 0.039, "relaxed_positions_of_atoms_that_moved_over_0.15_angstrom": {"Nb1": [5.98, 11.33, 2.62], "Nb3": [2.19, 7.96, 8.74], "Nb4": [6.67, 5.53, 1.37], "Nb5": [4.83, 7.92, 6.14], "Nb6": [-0.42, 9.89, 8.62], "Nb7": [10.74, 8.73, 3.82], "Nb8": [6.56, 6.01, 8.53], "Nb9": [3.66, 9.76, 0.22], "Nb10": [10.4, 5.2, 1.31], "Nb11": [1.35, 2.93, 1.69], "Nb12": [6.86, 10.48, 5.43], "Nb13": [8.32, 8.18, 7.37], "Nb14": [6.53, 10.33, 8.9], "Nb15": [2.35, 9.87, 6.0], "Nb16": [6.45, 2.53, 8.02], "Nb18": [7.59, 7.22, 4.48], "Nb19": [3.41, 2.28, 9.84], "Nb21": [8.53, 2.42, 5.03], "Nb22": [0.75, 8.45, 0.5], "Nb23": [5.29, 2.76, 3.24], "Nb24": [9.23, 11.6, 2.3], "Nb25": [11.05, 1.21, 9.21], "Nb26": [10.67, 5.48, 5.2], "O30": [1.86, 3.47, 3.33], "O32": [6.66, 6.98, 6.41], "O33": [5.26, 2.47, 9.58], "O35": [8.04, 2.65, 6.78], "O36": [5.11, 10.12, 1.51], "O37": [3.16, 1.58, 8.06], "O38": [1.28, 2.19, 9.69], "O41": [-0.7, 11.78, 8.5], "O42": [7.65, 4.11, 8.82], "O43": [3.15, 11.43, 6.43], "O44": [9.24, 8.64, 9.28], "O45": [6.33, 5.96, 10.3], "O46": [10.18, 7.13, 0.77], "O48": [0.86, 10.26, 4.91], "O49": [2.65, 4.62, 1.07], "O50": [3.14, 7.38, 10.2], "O51": [11.31, 7.29, 4.91], "O52": [7.52, 10.54, 3.54], "O53": [5.43, 1.32, 1.99], "O54": [9.39, 4.04, 4.89], "O55": [3.34, 8.67, 7.36], "O56": [6.91, 2.77, 4.12], "O57": [0.34, 9.2, 2.26], "O58": [0.4, 8.15, 9.44], "O59": [10.06, 10.55, 3.88], "O60": [1.18, 9.55, 7.57], "O62": [2.01, 9.26, -0.84], "O63": [8.54, 4.94, 1.2], "O64": [10.31, 1.69, 4.34], "O65": [8.09, 8.95, 5.54], "O66": [2.7, 8.52, 1.35], "O67": [9.15, 9.83, 1.6], "O68": [7.56, 10.31, 10.37], "O69": [9.09, 7.94, 3.44], "O70": [0.15, 1.46, 1.86], "O71": [8.0, 0.66, 1.3], "O73": [0.96, 5.23, 5.11], "O74": [6.82, 8.15, 8.65], "O75": [4.34, 4.37, 3.67], "O76": [5.35, 11.11, 4.4], "O77": [10.24, 2.73, 8.52], "O78": [8.46, 6.33, 8.19], "O79": [8.91, 6.54, 5.63], "O82": [5.97, 3.9, 1.7], "O83": [8.05, 0.49, 5.34], "O84": [1.54, 1.63, 5.79], "O85": [11.36, 3.56, 1.16], "O86": [4.79, 9.88, 9.7], "O88": [7.04, 5.96, 3.26], "O90": [3.46, 8.85, 4.96], "O92": [10.58, 5.14, 7.09], "O93": [2.81, 2.16, 0.72], "O95": [4.75, 6.75, 7.94], "O96": [9.37, 1.5, 3.28], "O97": [2.56, 6.39, 3.15], "O98": [7.58, 7.96, 11.8], "O99": [4.92, 6.45, 1.43], "O101": [10.1, 0.39, -0.17], "O102": [10.94, 9.78, 10.65], "O103": [10.13, 8.73, 7.09], "O104": [5.58, 9.64, 6.71], "Ag105": [0.3, 0.6, 4.57]}}, {"charge": "−2", "unpaired_electrons": 0, "carriers": "on or beside the defect", "formation_energy_in_r2scan_ev": 13.05, "correction_included_in_hse06_ev": 0.19, "bonds_of_the_added_Ag": "O at 1.93, O at 1.94, O at 1.94, O at 2.00 Å", "other_minima": [{"uncorrected_energy_over_this_in_hse06_ev": 0.26, "unpaired_electrons": 0}, {"uncorrected_energy_over_this_in_hse06_ev": 0.47, "unpaired_electrons": 2}, {"uncorrected_energy_over_this_in_hse06_ev": 2.23, "unpaired_electrons": 2, "carriers": "some trapped elsewhere in the film"}], "unpaired_electrons_tried_in_either_method": [0, 2], "starts": {"HSE06": 4, "r²SCAN": 34}, "largest_force_ev_per_angstrom": 0.015, "relaxed_positions_of_atoms_that_moved_over_0.15_angstrom": {"Nb1": [5.92, 11.31, 2.45], "Nb2": [8.9, 9.08, 11.35], "Nb3": [2.11, 7.92, 8.73], "Nb4": [6.67, 5.57, 1.36], "Nb6": [-0.46, 9.88, 8.7], "Nb7": [10.61, 8.73, 3.81], "Nb8": [6.55, 5.97, 8.5], "Nb11": [1.34, 2.87, 1.73], "Nb12": [6.59, 10.37, 5.26], "Nb13": [8.18, 8.32, 7.5], "Nb14": [6.54, 10.38, 9.07], "Nb15": [2.31, 9.88, 6.03], "Nb18": [7.55, 7.16, 4.54], "Nb19": [3.42, 2.28, 9.78], "Nb22": [0.73, 8.42, 0.56], "Nb24": [9.11, 11.68, 2.42], "Nb25": [10.98, 1.25, 9.26], "O30": [1.9, 3.5, 3.38], "O32": [6.66, 6.99, 6.52], "O33": [5.22, 2.49, 9.56], "O36": [5.04, 10.09, 1.36], "O37": [3.17, 1.59, 8.03], "O38": [1.23, 2.26, 9.59], "O40": [6.87, 0.67, 8.44], "O41": [-0.72, 11.76, 8.62], "O42": [7.64, 4.15, 8.73], "O43": [3.25, 11.35, 6.47], "O44": [9.2, 8.69, 9.41], "O48": [0.84, 10.39, 4.85], "O49": [2.7, 4.6, 1.08], "O50": [3.09, 7.4, 10.18], "O51": [11.13, 7.33, 4.9], "O52": [7.44, 10.53, 3.43], "O53": [5.48, 1.35, 2.01], "O54": [9.72, 3.72, 4.83], "O55": [3.29, 8.66, 7.4], "O57": [0.33, 9.14, 2.32], "O60": [1.1, 9.53, 7.55], "O61": [5.32, 2.09, 6.7], "O62": [1.91, 9.26, -0.87], "O64": [10.32, 1.15, 5.56], "O65": [7.99, 8.92, 5.61], "O66": [2.66, 8.52, 1.32], "O67": [9.3, 9.8, 1.79], "O68": [7.54, 10.34, 10.57], "O69": [8.96, 7.91, 3.48], "O70": [0.17, 1.45, 2.04], "O71": [7.92, 0.47, 1.02], "O74": [6.74, 8.24, 8.78], "O75": [4.46, 4.37, 3.8], "O76": [5.14, 10.88, 4.18], "O77": [10.12, 2.77, 8.59], "O78": [8.44, 6.4, 8.21], "O79": [8.79, 6.16, 5.43], "O80": [7.88, 10.24, 7.77], "O81": [2.04, 6.28, 7.89], "O82": [5.98, 3.93, 1.73], "O84": [1.6, 1.36, 5.75], "O86": [4.71, 9.97, 9.61], "O88": [6.93, 6.01, 3.23], "O90": [3.34, 8.78, 5.02], "O91": [3.04, 12.01, 11.06], "O92": [10.56, 5.14, 7.07], "O93": [2.72, 2.13, 0.69], "O95": [4.72, 6.71, 7.98], "O96": [9.15, 1.37, 3.18], "O98": [7.6, 7.96, 11.88], "O101": [10.18, 0.46, -0.04], "O102": [10.92, 9.75, 10.75], "O103": [10.04, 8.71, 7.2], "O104": [5.55, 9.58, 6.71], "Ag105": [0.22, 0.41, 4.8]}}, {"charge": "−3", "unpaired_electrons": 1, "carriers": "on or beside the defect", "lowest_of_the_charges_tried_at_fermi_levels": "above 1.84 eV and below 2.39 eV", "formation_energy_in_r2scan_ev": 14.46, "correction_included_in_hse06_ev": 0.38, "bonds_of_the_added_Ag": "O at 2.01, O at 2.06, O at 2.07, O at 2.21 Å", "atoms_with_most_spin": [{"atom": "Ag105", "spin": 0.52}, {"atom": "O59", "spin": 0.11, "from_the_added_atom_angstrom": 2.1, "bonds": "Nb at 1.94, Ag at 2.06, Nb at 2.10 Å"}, {"atom": "O64", "spin": 0.11, "from_the_added_atom_angstrom": 2.1, "bonds": "Nb at 1.77, Ag at 2.07 Å"}], "unpaired_electrons_tried_in_either_method": [1], "starts": {"HSE06": 2, "r²SCAN": 23}, "largest_force_ev_per_angstrom": 0.018, "relaxed_positions_of_atoms_that_moved_over_0.15_angstrom": {"Nb1": [5.94, 11.31, 2.45], "Nb3": [2.11, 7.92, 8.74], "Nb4": [6.67, 5.58, 1.37], "Nb6": [-0.46, 9.88, 8.69], "Nb7": [10.68, 8.71, 3.86], "Nb8": [6.56, 6.0, 8.52], "Nb11": [1.35, 2.89, 1.72], "Nb12": [6.58, 10.38, 5.27], "Nb13": [8.19, 8.32, 7.48], "Nb14": [6.51, 10.4, 9.01], "Nb15": [2.31, 9.84, 6.02], "Nb18": [7.59, 7.18, 4.53], "Nb19": [3.43, 2.28, 9.77], "Nb21": [8.82, 2.06, 5.08], "Nb22": [0.71, 8.42, 0.55], "Nb24": [9.15, 11.67, 2.47], "Nb25": [10.99, 1.25, 9.27], "O30": [1.92, 3.52, 3.37], "O32": [6.68, 7.0, 6.52], "O33": [5.23, 2.5, 9.58], "O35": [7.97, 2.67, 6.73], "O36": [5.05, 10.09, 1.36], "O37": [3.18, 1.57, 8.05], "O38": [1.23, 2.28, 9.57], "O40": [6.86, 0.68, 8.41], "O41": [-0.7, 11.75, 8.63], "O42": [7.63, 4.17, 8.8], "O43": [3.18, 11.37, 6.45], "O44": [9.2, 8.68, 9.37], "O45": [6.33, 5.98, 10.3], "O48": [0.85, 10.23, 4.89], "O49": [2.7, 4.62, 1.08], "O50": [3.1, 7.42, 10.19], "O51": [11.15, 7.26, 4.94], "O52": [7.44, 10.54, 3.47], "O53": [5.5, 1.33, 1.99], "O54": [9.74, 3.7, 4.81], "O55": [3.29, 8.65, 7.39], "O57": [0.31, 9.13, 2.31], "O60": [1.12, 9.5, 7.56], "O62": [1.9, 9.27, -0.86], "O64": [10.17, 1.16, 5.78], "O65": [8.0, 8.94, 5.61], "O66": [2.64, 8.53, 1.33], "O67": [9.17, 9.8, 1.69], "O68": [7.5, 10.32, 10.51], "O69": [9.0, 7.92, 3.49], "O70": [0.2, 1.47, 2.05], "O71": [7.94, 0.47, 1.05], "O74": [6.75, 8.22, 8.76], "O75": [4.46, 4.39, 3.8], "O76": [5.14, 10.87, 4.17], "O77": [10.09, 2.76, 8.64], "O78": [8.46, 6.4, 8.2], "O79": [8.79, 6.14, 5.43], "O80": [7.88, 10.24, 7.75], "O82": [5.96, 3.93, 1.71], "O84": [1.62, 1.58, 5.74], "O88": [6.93, 6.02, 3.24], "O90": [3.39, 8.78, 5.01], "O91": [3.04, 12.01, 11.08], "O92": [10.55, 5.1, 7.08], "O93": [2.72, 2.13, 0.69], "O95": [4.73, 6.73, 7.98], "O96": [9.19, 1.34, 3.23], "O97": [2.62, 6.38, 3.15], "O98": [7.57, 7.95, 11.87], "O99": [4.9, 6.49, 1.38], "O101": [10.22, 0.44, -0.02], "O102": [10.9, 9.74, 10.74], "O103": [10.06, 8.72, 7.17], "O104": [5.55, 9.6, 6.74], "Ag105": [0.21, 0.51, 4.79]}}, {"charge": "−4", "unpaired_electrons": 0, "carriers": "on or beside the defect", "lowest_of_the_charges_tried_at_fermi_levels": "above 2.39 eV", "formation_energy_in_r2scan_ev": 16.27, "correction_included_in_hse06_ev": 0.72, "bonds_of_the_added_Ag": "O at 2.20, O at 2.26, O at 2.31, O at 2.46 Å", "unpaired_electrons_tried_in_either_method": [0, 2], "starts": {"HSE06": 1, "r²SCAN": 16}, "largest_force_ev_per_angstrom": 0.047, "relaxed_positions_of_atoms_that_moved_over_0.15_angstrom": {"Nb1": [5.99, 11.33, 2.44], "Nb3": [2.14, 7.92, 8.73], "Nb4": [6.67, 5.59, 1.37], "Nb6": [-0.45, 9.83, 8.68], "Nb7": [10.72, 8.7, 3.85], "Nb8": [6.54, 6.02, 8.53], "Nb11": [1.36, 2.91, 1.67], "Nb12": [6.58, 10.39, 5.25], "Nb13": [8.18, 8.32, 7.48], "Nb14": [6.51, 10.43, 8.98], "Nb15": [2.3, 9.81, 6.0], "Nb17": [9.48, 4.63, 8.58], "Nb18": [7.61, 7.18, 4.52], "Nb19": [3.36, 2.27, 9.68], "Nb21": [8.84, 2.06, 5.14], "Nb22": [0.73, 8.41, 0.53], "Nb24": [9.25, 11.66, 2.52], "Nb25": [10.93, 1.24, 9.21], "Nb28": [3.27, 1.72, 5.99], "O30": [1.93, 3.54, 3.32], "O32": [6.68, 7.01, 6.51], "O33": [5.17, 2.48, 9.54], "O34": [3.15, 4.14, 9.03], "O35": [7.88, 2.83, 6.7], "O36": [5.08, 10.14, 1.32], "O37": [3.09, 1.56, 7.99], "O38": [1.16, 2.32, 9.5], "O40": [6.87, 0.71, 8.37], "O41": [-0.67, 11.71, 8.61], "O42": [7.58, 4.21, 8.85], "O43": [3.12, 11.37, 6.4], "O44": [9.2, 8.67, 9.36], "O45": [6.29, 6.02, 10.3], "O48": [0.85, 10.07, 4.9], "O49": [2.73, 4.62, 1.06], "O50": [3.11, 7.4, 10.19], "O51": [11.12, 7.2, 4.94], "O52": [7.46, 10.52, 3.48], "O53": [5.54, 1.34, 1.95], "O54": [9.76, 3.68, 4.77], "O55": [3.31, 8.65, 7.38], "O56": [6.97, 2.75, 4.1], "O57": [0.34, 9.13, 2.28], "O59": [10.07, 10.47, 3.91], "O60": [1.13, 9.46, 7.56], "O62": [1.92, 9.25, -0.88], "O64": [10.02, 1.31, 6.19], "O65": [8.01, 8.95, 5.61], "O66": [2.67, 8.54, 1.32], "O67": [9.14, 9.81, 1.65], "O68": [7.49, 10.32, 10.48], "O69": [9.02, 7.91, 3.49], "O70": [0.19, 1.5, 1.97], "O71": [8.02, 0.51, 1.12], "O74": [6.74, 8.23, 8.76], "O75": [4.47, 4.41, 3.79], "O76": [5.15, 10.91, 4.15], "O77": [9.97, 2.77, 8.7], "O78": [8.44, 6.41, 8.19], "O79": [8.77, 6.1, 5.41], "O80": [7.91, 10.24, 7.76], "O82": [5.95, 3.95, 1.68], "O88": [6.92, 6.03, 3.23], "O90": [3.43, 8.78, 4.98], "O91": [3.0, 12.01, 11.05], "O92": [10.52, 5.06, 7.09], "O93": [2.68, 2.13, 0.63], "O95": [4.72, 6.74, 7.97], "O96": [9.29, 1.27, 3.35], "O97": [2.62, 6.39, 3.14], "O98": [7.57, 7.96, 11.87], "O99": [4.9, 6.52, 1.4], "O101": [10.24, 0.37, -0.08], "O102": [10.91, 9.72, 10.73], "O103": [10.06, 8.69, 7.17], "O104": [5.57, 9.62, 6.75], "Ag105": [-0.1, 0.2, 5.38]}}], "notes_on_the_results": {"warnings": ["A later check found that this learned potential's quench tends to leave Nb₂O₅ too open. We haven't tested how that affects the defects."]}}